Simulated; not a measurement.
{"formula": "SrLaPd2Sb2", "space_group": "P6_3/mmc", "property": "Bader charges", "method": {"name": "r²SCAN+rVV10, with Bader's analysis of the density", "program": "our DFT code", "known_error": "In our tests on over 100 crystals, our DFT code's and VASP's mean charges of an element differed by 0.01 e in the median, and by about 0.3 e at most, in perchlorates, where our DFT code's match a calculation with all the electrons."}, "notes": ["A Bader charge is not an oxidation state: in a salt it's usually smaller, and in an alloy it also counts how the atoms share the space.", "Our own script averages the atoms' charges, and gives any maximum of the density on a bond between two like atoms of a non-metal or metalloid to those atoms.", "Electrons between the atoms, as in an electride, count as an atom's unless the density has a maximum there.", "The values leave out spin–orbit coupling."], "values": {"mean_charges_e": {"Sr": 1.44, "La": 1.63, "Pd": -0.82, "Sb": -0.71}, "mean_basin_volumes_Å3": {"Sr": 19.8, "La": 22.6, "Pd": 25.5, "Sb": 31.6}}, "structure": {"cell": {"a": 4.558, "c": 17.401}, "sites": [["Sr", "2b", 0, 0, 0.25], ["La", "2a", 0, 0, 0], ["Pd", "4f", "1/3", "2/3", 0.123], ["Sb", "4f", "1/3", "2/3", 0.6187]], "relaxed_in": "r²SCAN+rVV10", "starting_structure": "a calculated one, made by putting other elements into a structure from the Materials Project or the Crystallography Open Database and relaxing it with the learned potential PET-OMat"}, "ground_state": {"method": "r²SCAN+rVV10", "program": "our DFT code", "energy_above_hull_meV_per_atom": 8, "magnetic_order": "none"}, "notes_on_the_results": {"notes": ["The remaining notes are on the crystal's structure and ground state.", "The crystal lies 8 meV per atom above another structure of this formula, one built by analogy with a form of BaLaPd₂Sb₂, in space group P-3m1."]}, "run_times": {"this_property": ["Our DFT code, r²SCAN+rVV10 single point with Bader charges (12 atoms, 363 k-points): 45 s on 4 vCPUs (Intel Xeon)."]}}